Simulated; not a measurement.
{"series": "A molecule breaks one of a surface atom's bonds (the etchant: HF; the surface: Si(110), with one H on each top Si atom; the site: 1; the bond: to *Si (a back bond); the atom's end groups: F₃; the atom's bonds to the solid: 1; the earlier steps: 2 × HF)", "what_changes": "the proton's relay", "about": "These values are gathered from the members' own records, and the series may have further members that aren't given here. A pair of members is compared in the methods that have both. The methods disagree on it if two put it in opposite orders, each by more than any stated margin, and it's otherwise too close to tell if one is within that margin. Signs are counted likewise. A percentage is null where the mean size is within the margin. Agreement between methods doesn't show that they're right.", "quantities": [{"quantity": "the barrier from the lowest earlier minimum on the surface to the saddle, in eV", "methods_and_checks": ["Plane-wave PAW DFT on slabs in VASP 6.6.1, with no zero-point terms. A learned potential proposed the structures, r²SCAN+rVV10 converged them, and any other method is a single point on those. Where 17 saddles from the same search were set against experiments, mostly for small molecules on silicon and metals, r²SCAN+rVV10's energy from the gas was off by 0.38 eV on average (70% of their mean size), and too low in 16. Against seven measured activation energies of eliminations from silanes, halodisilanes and germanes in the gas, r²SCAN+rVV10 with zero-point terms was off by 0.18 eV on average (8%), and missed our mark on the changes between like reactions (0.28 eV off, or about 100% of their mean size). On those molecules ωB97M-V (7%) and CCSD(T) (5%) met our marks. The highest step of one atom's removal didn't predict the measured activation energies of eight whole etches of Si and SiO₂, and missed our mark. Three of those, all by halogens or their atoms, had a stage for which no path to a stable product was found, and the other five were off by 0.8 eV on average (about 80%). These checks, and any counts of repeated searches, are from calculations in our DFT code, another code. The quickest 26 of 28 steps that were searched afresh in both codes had the same sort of outcome, though in one a search found only a part of the path. Their r²SCAN+rVV10 barriers and other energies differed by a mean 0.018 eV (under 2%), and by at most 0.05 eV but for two reaction energies (0.13 and 0.28 eV), whose searches probably found different products. The other 2 weren't compared. RPBE has no dispersion term, so can put a state that dispersion binds, as it does a large adsorbed molecule, far too high. The methods' agreement is therefore also counted without it. A value “on a cluster” is a hybrid's on the slab, corrected to the named method on a cluster that is cut from it, and so isn't independent of that hybrid's."]}, {"quantity": "the largest rise on the whole way from the reactants to the products, any desorption included, in eV", "methods_and_checks": ["Plane-wave PAW DFT on slabs in VASP 6.6.1, with no zero-point terms. A learned potential proposed the structures, r²SCAN+rVV10 converged them, and any other method is a single point on those. Where 17 saddles from the same search were set against experiments, mostly for small molecules on silicon and metals, r²SCAN+rVV10's energy from the gas was off by 0.38 eV on average (70% of their mean size), and too low in 16. Against seven measured activation energies of eliminations from silanes, halodisilanes and germanes in the gas, r²SCAN+rVV10 with zero-point terms was off by 0.18 eV on average (8%), and missed our mark on the changes between like reactions (0.28 eV off, or about 100% of their mean size). On those molecules ωB97M-V (7%) and CCSD(T) (5%) met our marks. The highest step of one atom's removal didn't predict the measured activation energies of eight whole etches of Si and SiO₂, and missed our mark. Three of those, all by halogens or their atoms, had a stage for which no path to a stable product was found, and the other five were off by 0.8 eV on average (about 80%). These checks, and any counts of repeated searches, are from calculations in our DFT code, another code. The quickest 26 of 28 steps that were searched afresh in both codes had the same sort of outcome, though in one a search found only a part of the path. Their r²SCAN+rVV10 barriers and other energies differed by a mean 0.018 eV (under 2%), and by at most 0.05 eV but for two reaction energies (0.13 and 0.28 eV), whose searches probably found different products. The other 2 weren't compared. RPBE has no dispersion term, so can put a state that dispersion binds, as it does a large adsorbed molecule, far too high. The methods' agreement is therefore also counted without it. A value “on a cluster” is a hybrid's on the slab, corrected to the named method on a cluster that is cut from it, and so isn't independent of that hybrid's."]}, {"quantity": "the saddle's energy from the gas, in eV", "methods_and_checks": ["Plane-wave PAW DFT on slabs in VASP 6.6.1, with no zero-point terms. A learned potential proposed the structures, r²SCAN+rVV10 converged them, and any other method is a single point on those. Where 17 saddles from the same search were set against experiments, mostly for small molecules on silicon and metals, r²SCAN+rVV10's energy from the gas was off by 0.38 eV on average (70% of their mean size), and too low in 16. Against seven measured activation energies of eliminations from silanes, halodisilanes and germanes in the gas, r²SCAN+rVV10 with zero-point terms was off by 0.18 eV on average (8%), and missed our mark on the changes between like reactions (0.28 eV off, or about 100% of their mean size). On those molecules ωB97M-V (7%) and CCSD(T) (5%) met our marks. The highest step of one atom's removal didn't predict the measured activation energies of eight whole etches of Si and SiO₂, and missed our mark. Three of those, all by halogens or their atoms, had a stage for which no path to a stable product was found, and the other five were off by 0.8 eV on average (about 80%). These checks, and any counts of repeated searches, are from calculations in our DFT code, another code. The quickest 26 of 28 steps that were searched afresh in both codes had the same sort of outcome, though in one a search found only a part of the path. Their r²SCAN+rVV10 barriers and other energies differed by a mean 0.018 eV (under 2%), and by at most 0.05 eV but for two reaction energies (0.13 and 0.28 eV), whose searches probably found different products. The other 2 weren't compared. RPBE has no dispersion term, so can put a state that dispersion binds, as it does a large adsorbed molecule, far too high. The methods' agreement is therefore also counted without it. A value “on a cluster” is a hybrid's on the slab, corrected to the named method on a cluster that is cut from it, and so isn't independent of that hybrid's."]}, {"quantity": "the adsorption energy, in eV", "methods_and_checks": ["Plane-wave PAW DFT on slabs in VASP 6.6.1, with no zero-point terms. A learned potential proposed the structures, r²SCAN+rVV10 converged them, and any other method is a single point on those. Where 17 saddles from the same search were set against experiments, mostly for small molecules on silicon and metals, r²SCAN+rVV10's energy from the gas was off by 0.38 eV on average (70% of their mean size), and too low in 16. Against seven measured activation energies of eliminations from silanes, halodisilanes and germanes in the gas, r²SCAN+rVV10 with zero-point terms was off by 0.18 eV on average (8%), and missed our mark on the changes between like reactions (0.28 eV off, or about 100% of their mean size). On those molecules ωB97M-V (7%) and CCSD(T) (5%) met our marks. The highest step of one atom's removal didn't predict the measured activation energies of eight whole etches of Si and SiO₂, and missed our mark. Three of those, all by halogens or their atoms, had a stage for which no path to a stable product was found, and the other five were off by 0.8 eV on average (about 80%). These checks, and any counts of repeated searches, are from calculations in our DFT code, another code. The quickest 26 of 28 steps that were searched afresh in both codes had the same sort of outcome, though in one a search found only a part of the path. Their r²SCAN+rVV10 barriers and other energies differed by a mean 0.018 eV (under 2%), and by at most 0.05 eV but for two reaction energies (0.13 and 0.28 eV), whose searches probably found different products. The other 2 weren't compared. RPBE has no dispersion term, so can put a state that dispersion binds, as it does a large adsorbed molecule, far too high. The methods' agreement is therefore also counted without it. A value “on a cluster” is a hybrid's on the slab, corrected to the named method on a cluster that is cut from it, and so isn't independent of that hybrid's."], "members": [{"member": "HF", "note": "On its path the second molecule reacts by itself, and relays no proton, and the first only takes its place afterwards. Earlier steps left its group in a pit, and the value includes the relief of any strain there.", "r²SCAN+rVV10": -0.66, "CCSD(T) on a cluster": -0.53, "HSE06-D3(BJ)": -0.57, "rev-vdW-DF2": -0.59, "RPBE": -0.21, "ωB97M-V on a cluster": -0.55}, {"member": "H₂O", "note": "Its own record lists a doubt. Earlier steps left its group in a pit, and the value includes the relief of any strain there.", "r²SCAN+rVV10": -0.77, "CCSD(T) on a cluster": -0.62, "HSE06-D3(BJ)": -0.69, "rev-vdW-DF2": -0.71, "RPBE": -0.32, "ωB97M-V on a cluster": -0.66}, {"member": "NH₃", "note": "Earlier steps left its group in a pit, and the value includes the relief of any strain there.", "r²SCAN+rVV10": -0.96, "CCSD(T) on a cluster": -0.78, "HSE06-D3(BJ)": -0.9, "rev-vdW-DF2": -0.92, "RPBE": -0.5, "ωB97M-V on a cluster": -0.83}, {"member": "none", "note": "Earlier steps left its group in a pit, and the value includes the relief of any strain there.", "r²SCAN+rVV10": -0.22, "CCSD(T) on a cluster": -0.17, "HSE06-D3(BJ)": -0.18, "rev-vdW-DF2": -0.19, "RPBE": -0.03, "ωB97M-V on a cluster": -0.18}], "agreement": {"margin": 0.03, "all methods but CCSD(T) on a cluster and RPBE and ωB97M-V on a cluster": {"on_each_member's_sign": {"agree": 4, "disagree": 0}, "on_each_pair's_order": {"agree": 6, "disagree": 0}}, "all methods": {"on_each_member's_sign": {"agree": 3, "disagree": 0, "too_close_to_tell": 1}, "on_each_pair's_order": {"agree": 6, "disagree": 0}}, "HSE06-D3(BJ) against r²SCAN+rVV10": {"on_each_member's_sign": {"agree": 4, "disagree": 0}, "on_each_pair's_order": {"agree": 6, "disagree": 0}, "mean_difference": 0.0675, "mean_absolute_difference_as_percent_of_the_mean_size": 10.3, "mean_absolute_difference_in_changes_between_members_as_percent_of_their_mean_size": 7.3}, "rev-vdW-DF2 against r²SCAN+rVV10": {"on_each_member's_sign": {"agree": 4, "disagree": 0}, "on_each_pair's_order": {"agree": 6, "disagree": 0}, "mean_difference": 0.05, "mean_absolute_difference_as_percent_of_the_mean_size": 7.7, "mean_absolute_difference_in_changes_between_members_as_percent_of_their_mean_size": 6.0}, "CCSD(T) on a cluster against r²SCAN+rVV10": {"on_each_member's_sign": {"agree": 4, "disagree": 0}, "on_each_pair's_order": {"agree": 6, "disagree": 0}, "mean_difference": 0.128, "mean_absolute_difference_as_percent_of_the_mean_size": 19.5, "mean_absolute_difference_in_changes_between_members_as_percent_of_their_mean_size": 17.6}, "RPBE against r²SCAN+rVV10": {"on_each_member's_sign": {"agree": 3, "disagree": 0, "too_close_to_tell": 1}, "on_each_pair's_order": {"agree": 6, "disagree": 0}, "mean_difference": 0.388, "mean_absolute_difference_as_percent_of_the_mean_size": 59.4, "mean_absolute_difference_in_changes_between_members_as_percent_of_their_mean_size": 34.8}, "ωB97M-V on a cluster against r²SCAN+rVV10": {"on_each_member's_sign": {"agree": 4, "disagree": 0}, "on_each_pair's_order": {"agree": 6, "disagree": 0}, "mean_difference": 0.0975, "mean_absolute_difference_as_percent_of_the_mean_size": 14.9, "mean_absolute_difference_in_changes_between_members_as_percent_of_their_mean_size": 11.6}}}, {"quantity": "the reaction energy, in eV", "methods_and_checks": ["Plane-wave PAW DFT on slabs in VASP 6.6.1, with no zero-point terms. A learned potential proposed the structures, r²SCAN+rVV10 converged them, and any other method is a single point on those. Where 17 saddles from the same search were set against experiments, mostly for small molecules on silicon and metals, r²SCAN+rVV10's energy from the gas was off by 0.38 eV on average (70% of their mean size), and too low in 16. Against seven measured activation energies of eliminations from silanes, halodisilanes and germanes in the gas, r²SCAN+rVV10 with zero-point terms was off by 0.18 eV on average (8%), and missed our mark on the changes between like reactions (0.28 eV off, or about 100% of their mean size). On those molecules ωB97M-V (7%) and CCSD(T) (5%) met our marks. The highest step of one atom's removal didn't predict the measured activation energies of eight whole etches of Si and SiO₂, and missed our mark. Three of those, all by halogens or their atoms, had a stage for which no path to a stable product was found, and the other five were off by 0.8 eV on average (about 80%). These checks, and any counts of repeated searches, are from calculations in our DFT code, another code. The quickest 26 of 28 steps that were searched afresh in both codes had the same sort of outcome, though in one a search found only a part of the path. Their r²SCAN+rVV10 barriers and other energies differed by a mean 0.018 eV (under 2%), and by at most 0.05 eV but for two reaction energies (0.13 and 0.28 eV), whose searches probably found different products. The other 2 weren't compared. RPBE has no dispersion term, so can put a state that dispersion binds, as it does a large adsorbed molecule, far too high. The methods' agreement is therefore also counted without it. A value “on a cluster” is a hybrid's on the slab, corrected to the named method on a cluster that is cut from it, and so isn't independent of that hybrid's. A relay comes back unchanged, so it can't change this energy. Any differences here only show which forms of the surface and the product each case's search found."], "members": [{"member": "HF", "note": "On its path the second molecule reacts by itself, and relays no proton, and the first only takes its place afterwards. Earlier steps left its group in a pit, and the value includes the relief of any strain there.", "r²SCAN+rVV10": -2.6, "CCSD(T) on a cluster": -2.66, "HSE06-D3(BJ)": -2.38, "rev-vdW-DF2": -2.44, "RPBE": -3.29, "ωB97M-V on a cluster": -2.6}, {"member": "H₂O", "note": "Its own record lists a doubt. Earlier steps left its group in a pit, and the value includes the relief of any strain there.", "r²SCAN+rVV10": -2.59, "CCSD(T) on a cluster": -2.66, "HSE06-D3(BJ)": -2.38, "rev-vdW-DF2": -2.44, "RPBE": -3.29, "ωB97M-V on a cluster": -2.59}, {"member": "NH₃", "note": "Earlier steps left its group in a pit, and the value includes the relief of any strain there.", "r²SCAN+rVV10": -2.6, "CCSD(T) on a cluster": -2.66, "HSE06-D3(BJ)": -2.38, "rev-vdW-DF2": -2.44, "RPBE": -3.29, "ωB97M-V on a cluster": -2.59}, {"member": "none", "note": "Earlier steps left its group in a pit, and the value includes the relief of any strain there.", "r²SCAN+rVV10": -2.59, "CCSD(T) on a cluster": -2.65, "HSE06-D3(BJ)": -2.37, "rev-vdW-DF2": -2.44, "RPBE": -3.29, "ωB97M-V on a cluster": -2.59}], "agreement": {"margin": 0.03, "all methods but CCSD(T) on a cluster and RPBE and ωB97M-V on a cluster": {"on_each_member's_sign": {"agree": 4, "disagree": 0}, "on_each_pair's_order": {"agree": 0, "disagree": 0, "too_close_to_tell": 6}}, "all methods": {"on_each_member's_sign": {"agree": 4, "disagree": 0}, "on_each_pair's_order": {"agree": 0, "disagree": 0, "too_close_to_tell": 6}}, "HSE06-D3(BJ) against r²SCAN+rVV10": {"on_each_member's_sign": {"agree": 4, "disagree": 0}, "on_each_pair's_order": {"agree": 0, "disagree": 0, "too_close_to_tell": 6}, "mean_difference": 0.218, "mean_absolute_difference_as_percent_of_the_mean_size": 8.4, "mean_absolute_difference_in_changes_between_members_as_percent_of_their_mean_size": null}, "rev-vdW-DF2 against r²SCAN+rVV10": {"on_each_member's_sign": {"agree": 4, "disagree": 0}, "on_each_pair's_order": {"agree": 0, "disagree": 0, "too_close_to_tell": 6}, "mean_difference": 0.155, "mean_absolute_difference_as_percent_of_the_mean_size": 6.0, "mean_absolute_difference_in_changes_between_members_as_percent_of_their_mean_size": null}, "CCSD(T) on a cluster against r²SCAN+rVV10": {"on_each_member's_sign": {"agree": 4, "disagree": 0}, "on_each_pair's_order": {"agree": 0, "disagree": 0, "too_close_to_tell": 6}, "mean_difference": -0.0625, "mean_absolute_difference_as_percent_of_the_mean_size": 2.4, "mean_absolute_difference_in_changes_between_members_as_percent_of_their_mean_size": null}, "RPBE against r²SCAN+rVV10": {"on_each_member's_sign": {"agree": 4, "disagree": 0}, "on_each_pair's_order": {"agree": 0, "disagree": 0, "too_close_to_tell": 6}, "mean_difference": -0.695, "mean_absolute_difference_as_percent_of_the_mean_size": 26.8, "mean_absolute_difference_in_changes_between_members_as_percent_of_their_mean_size": null}, "ωB97M-V on a cluster against r²SCAN+rVV10": {"on_each_member's_sign": {"agree": 4, "disagree": 0}, "on_each_pair's_order": {"agree": 0, "disagree": 0, "too_close_to_tell": 6}, "mean_difference": 0.0025, "mean_absolute_difference_as_percent_of_the_mean_size": 0.1, "mean_absolute_difference_in_changes_between_members_as_percent_of_their_mean_size": null}}}]}